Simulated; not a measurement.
{"formula": "La2Pt8Ge", "space_group": "Amm2", "property": "electric field gradients and quadrupole couplings", "method": {"name": "r²SCAN", "program": "dft", "known_error": "These runs use's own PAW data, which differ from the ground state's."}, "notes": ["The gradients are for atoms at rest. Vzz is the tensor's principal value of largest size. A coupling is the size of eQVzz/h, for the isotope's tabulated quadrupole moment Q (Stone, IAEA, INDC(NDS)-0833, 2021). A site's number counts its element's sites in the structure's order.", "Spin–orbit coupling is left out, which can move the gradients at and beside Pt. In our tests it moved some heavy elements' by next to nothing, and Bi's in Bi₂Se₃ by over half."], "caution": "Some of these results are doubtful; see the notes after them.", "values": {"sites": {"La": {"Vzz_1e21_V_per_m2": 5.68, "asymmetry": 0.56, "isotope": "139La", "quadrupole_coupling_size_MHz": 28.3, "highest_NQR_line_MHz": 5.86}, "Pt1": {"Vzz_1e21_V_per_m2": -10.4, "asymmetry": 0.75, "Vzz_axis": "along a"}, "Pt2": {"Vzz_1e21_V_per_m2": -17.7, "asymmetry": 0.46, "Vzz_axis": "along c (towards a neighbouring Ge)"}, "Pt3": {"Vzz_1e21_V_per_m2": -25.3, "asymmetry": 0.29, "Vzz_axis": "along a"}, "Pt4": {"Vzz_1e21_V_per_m2": 13.1, "asymmetry": 0.88, "Vzz_axis": "along c"}, "Pt5": {"Vzz_1e21_V_per_m2": -20.0, "asymmetry": 0.94, "Vzz_axis": "at 53° to its shortest bond (to Pt)"}, "Ge": {"Vzz_1e21_V_per_m2": 6.75, "asymmetry": 0.96, "isotope": "73Ge", "quadrupole_coupling_size_MHz": 32.0, "highest_NQR_line_MHz": 4.91}}}, "structure": {"cell": {"a": 4.29, "b": 17.782, "c": 5.49}, "sites": [["La", "4d", 0, 0.1242, 0], ["Pt", "2a", 0, 0, 0.4908], ["Pt", "2b", 0.5, 0, 0.1536], ["Pt", "4d", 0, 0.202, 0.4955], ["Pt", "4e", 0.5, 0.1134, 0.4918], ["Pt", "4e", 0.5, 0.25, 0.2432], ["Ge", "2b", 0.5, 0, 0.729]], "relaxed_in": "r²SCAN", "starting_structure": "a calculated one from the Open Quantum Materials Database"}, "ground_state": {"method": "r²SCAN", "program": "dft", "energy_above_hull_meV_per_atom": 0, "magnetic_order": "none"}, "notes_on_the_results": {"notes": ["At Pt1, a coarser mesh of k-points changes the gradient by 9%.", "By Löwdin's projections in the DFT code, Pt2's d orbitals hold 9.03 electrons, and dxy + dx²−y² − (dxz + dyz)/2 − dz² is +0.15, with z along the axis of Vzz; Pt3's d orbitals hold 8.96 electrons, and dxy + dx²−y² − (dxz + dyz)/2 − dz² is +0.17, with z along the axis of Vzz; Pt5's d orbitals hold 8.98 electrons, and dxy + dx²−y² − (dxz + dyz)/2 − dz² is +0.12, with z along the axis of Vzz. These counts move charge from anions to cations, so they compare only between sites with like neighbours, and to about 0.03 electron. A positive imbalance makes Vzz more positive, but uneven p orbitals, which aren't counted, often outweigh it.", "The gradient at Pt1, Pt2, Pt3, Pt4 and Pt5 is what is left of large parts that cancel.", "At La and Ge, a coarser mesh of k-points may change the gradient by up to a quarter, or by 0.04 × 10²¹ V/m² where it is small.", "We haven't compared a gradient at Pt1, Pt2, Pt3, Pt4 and Pt5 with measurement, so the known error doesn't cover it.", "Where the asymmetry is near 1, Vzz's sign and axis say little."]}, "run_times": {"this_property": ["r²SCAN single point with electric field gradients (11 atoms, 936 k-points): 2.1 min on 4 vCPUs (Intel Xeon).", "r²SCAN single point with electric field gradients on a coarser k-mesh as a check (11 atoms, 432 k-points): 56 s on 4 vCPUs (Intel Xeon).", "r²SCAN single point (11 atoms, 432 k-points): 82 s on 4 vCPUs (AMD EPYC).", "Together these used 18 vCPU-minutes."]}}